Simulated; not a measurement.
{"formula": "Nb2Te3", "space_group": "C2/m", "property": "a calculation that gave no result", "of": {"calculation": "a search for hops corrected by DFT", "settings": {"ion": "Te", "by": "interstitial", "directions": 3}}, "method": {"name": "a search for hops corrected by DFT, for the crystal as relaxed in r²SCAN+rVV10", "program": "UPET 0.3.1, and the DFT code"}, "structure": {"cell": {"a": 15.151, "b": 3.696, "c": 10.544, "beta": 122.94}, "sites": [["Nb", "4i", 0.1684, 0, 0.3836], ["Nb", "4i", 0.2565, 0, 0.1267], ["Te", "4i", 0.09, 0, 0.8247], ["Te", "4i", 0.3727, 0, 0.4579], ["Te", "4i", 0.376, 0, 0.8478]], "relaxed_in": "r²SCAN+rVV10", "starting_structure": "a calculated one from the Materials Project"}, "ground_state": {"method": "r²SCAN+rVV10", "program": "dft", "energy_above_hull_meV_per_atom": 19, "magnetic_order": "none"}, "notes_on_the_results": {"notes": ["No barrier is given for interstitial Te in all three directions, since DFT didn't settle the saddle in 10 steps from the learned potential's structure. The search ran in the learned potential PET-MAD, in a supercell of 50 atoms that repeats every 10.5 Å, with the crystal's lattice held. The interstitial is neutral, since the crystal is a metal. As the potential relaxes it in this supercell, without DFT, the interstitial can rest in several forms. Form A is at (0.02, 0.35, 0.18), with 2 Nb at 2.72 to 2.94 Å and 2 Te at 2.65 to 2.82 Å. Form B, which is 0.15 eV higher, is a pair of Te atoms 2.67 Å apart that share one Te3 site. Form C, which is 0.17 eV higher, is a pair of Te atoms 2.57 Å apart that share one Te1 site. Form D, which is 0.18 eV higher, is at (0.09, 0.00, 0.62), with 3 Nb at 2.85 Å and 3 Te at 2.82 Å. In r²SCAN+rVV10, form A is the lowest, and form C is 0.08 eV higher, form B is 0.09 eV higher and form D is 0.10 eV higher. Energies are counted from the interstitial's lowest form, and the potential's values, in the same supercell, are in brackets. Those values, all of the potential's other figures below and the lengths of the hops come from structures that the potential relaxed and DFT didn't. The interstitial's hops calculated in r²SCAN+rVV10 are one from form C to form C, in which 3 atoms move together, by 3.09, 1.20 and 1.20 Å, with its saddle at 0.14 eV (0.72); one from form A to form C, in which 2 atoms move together, by 3.89 and 1.20 Å, at 0.22 eV (0.72); one from form C to form D, in which 2 atoms move together, by 1.45 and 1.39 Å, at 0.53 eV (0.48); one from form A to form D, in which 2 atoms move together, by 3.60 and 1.81 Å, at 0.87 eV (0.84); one from form A to form D, in which 2 atoms move together, by 3.28 and 2.19 Å, at 1.00 eV (0.84). DFT's steps broke off before they had settled the saddle at 0.14 eV, the saddle at 1.00 eV and the saddle at 0.22 eV, so each of those energies is only the last step's, and is no result. The potential's own energies, on structures that it relaxed and DFT didn't, give 0.84 eV in this supercell. DFT has no energy for the saddle that limits the path, so none of its figures counts as a value. Within one search, any second potential only recalculates the energies, with no atom moved, and its figures aren't given here."]}, "run_times": {"this_calculation": ["The learned potential PET-MAD, relaxations and nudged elastic bands for an interstitial's hops, then single points of the smaller cell in PET-OMat (51 atoms, at least 27 paths, minima and saddles relaxed again with 301 atoms): 2.5 h on 16 vCPUs (Intel Xeon).", "The learned potential PET-MAD, finite-difference Hessian to precondition DFT's steps, 9 runs (51 atoms): 45 to 57 s each on 4 vCPUs (AMD EPYC), summing to 7.5 min.", "r²SCAN+rVV10 single point, 66 runs (51 atoms, 48 k-points): 61 s to 2.3 min each on 16 vCPUs (AMD EPYC), summing to 1.9 h.", "Together these used 70 vCPU-hours."]}}